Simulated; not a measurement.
{"formula": "Nb6MnSn", "space_group": "Pm-3", "property": "magnetic ordering temperature, exchange couplings and magnons", "method": {"name": "r²SCAN linear response, with a classical Monte Carlo", "program": "The DFT code and UppASD 6.0.2"}, "notes": ["The spins are turned slightly, with all the electrons free to relax, and the energy is mapped on E = −Σ J e·e over pairs of unit vectors, so a positive J favours parallel spins.", "The Curie–Weiss temperature is much rougher than an ordering temperature, and can have the wrong sign where couplings compete.", "A coupling's neighbours are the number of such pairs that an atom of its first site has, on average.", "The values leave out spin–orbit coupling.", "The remaining notes are on the crystal's structure and ground state.", "r²SCAN can give a metal moments that are too large, or that the real one lacks, and can choose the wrong order."], "caution": "Some of these results are doubtful; see the notes after them.", "structure": {"cell": {"a": 5.237}, "sites": [["Nb", "6f", 0.2418, 0, 0.5], ["Mn", "1a", 0, 0, 0], ["Sn", "1b", 0.5, 0.5, 0.5]], "relaxed_in": "r²SCAN", "starting_structure": "a calculated one from the Alexandria database"}, "values": {"curie_temperature_K": 579, "mean_field_temperature_K": 681, "curie_weiss_temperature_K": 681, "model_keeps_the_order": true, "magnon_bandwidth_meV": 160, "mean_spins_by_hirshfeld_partitioning_μB": {"Mn": 3.27}, "chief_couplings": [{"pair": "Mn–Mn", "distance_Å": 5.24, "neighbours": 6, "J_meV": 17.5}, {"pair": "Mn–Mn", "distance_Å": 7.41, "neighbours": 12, "J_meV": 3.2}, {"pair": "Mn–Mn", "distance_Å": 9.07, "neighbours": 8, "J_meV": 1.7}, {"pair": "Mn–Mn", "distance_Å": 10.47, "neighbours": 6, "J_meV": 1.3}, {"pair": "Mn–Mn", "distance_Å": 11.71, "neighbours": 12, "J_meV": 1.3}, {"pair": "Mn–Mn", "distance_Å": 11.71, "neighbours": 12, "J_meV": -0.6}]}, "ground_state": {"method": "r²SCAN", "program": "dft", "energy_above_hull_meV_per_atom": 14, "magnetic_order": "ferromagnetic"}, "notes_on_the_results": {"notes": ["In this calculation it is a metal. The moment on Nb (0.35 μB) counts as induced, and not as a spin. Induced moments are by Hirshfeld's partitioning. The spins of Mn are given the atoms' own moments, by Hirshfeld's partitioning, since the DFT code's figure for the moment that turns with each is much smaller, or of the other sign. The magnons depend on that choice, and are rough.", "All of one atom's couplings add up to: Mn +176 meV. The model fades them out between 12 and 24 Å, and each sum is of the faded ones, though the chief couplings are given whole.", "In the model this order is stable against every small turn, so no spiral, canting or other order lies lower.", "The magnons are from linear spin-wave theory without anisotropy, and the stiffness D of ħω = Dq² is 2830 meV Å². That is an exchange stiffness A of 8.7 pJ/m. The stiffness is for the crystal's own net moment, which is 0.34 times the sum of the model's spins. With the two so far apart, neither stiffness is given as a value. The higher magnons would be broadened by the electrons' spin flips.", "The response is on a k-mesh of 686 points, with a smearing of 0.1 eV.", "A metal's distant couplings converge slowly. In our test on 142 metals of up to 16 atoms, by the force theorem, a k-mesh 1.5 times as fine, with the couplings faded out by 36 Å, changed the mean-field temperature by a median 1%. It changed those stiffnesses and magnon speeds that we would give as values by a median 3%, and one in ten by over 14%, and it reversed the order's stability against small turns in 9 of the metals."]}, "run_times": {"this_property": ["r²SCAN single point (8 atoms, 5×5×5 k-mesh, spin-polarised, light settings): 7 s on 4 vCPUs (AMD EPYC).", "r²SCAN single point with exchange couplings (8 atoms, 686 k-points, spin-polarised): 6.2 min on 4 vCPUs (Intel Xeon).", "UppASD, classical Heisenberg Monte Carlo temperature scan with the model's ground state and spin waves (1 spin and 218 couplings per cell, supercells of some thousands of spins): 3.8 min on 2 vCPUs (AMD EPYC).", "Together these used 33 vCPU-minutes."]}}